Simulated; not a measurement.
{"formula": "Zn2InGa", "space_group": "Cmcm", "property": "orbital make-up of the electronic states", "method": {"name": "r²SCAN, with Löwdin's projections of the states", "program": "our DFT code", "known_error": "In our tests on 61 crystals, our DFT code and VASP agreed within 0.05 eV on a centre and 1 point on a share nine times in ten, but another choice of orbitals often changes a share by 10 to 60% of itself, and typically moves a centre by 0.1 eV, or by 0.3 for an early metal's d and 0.7 for a metal's p."}, "notes": ["Our DFT code projects the states on free atoms' orbitals, made orthogonal by Löwdin's method, and our own script averages over energy, so counts and shares are approximate.", "A shell's centre is the mean energy of the middle 80% of its filled states, over all its element's atoms, and its marks are the means around their 10% and 90% points. Its count includes its share of the bonds, so a formally empty shell has one too.", "In our tests against measurement (in arXiv:1505.05245 and arXiv:2007.11150), r²SCAN put the d states of Zn and Cd 1.6 to 3.2 eV too high.", "Energies are from the Fermi level, and states are counted down to −17 eV. A shell may have gaps between its marks, so its centre is a mean and needn't be a level. Weight in a distant band can pull a mark far out, and the centre too.", "Densities of states are of both spins, and are converged to about 5%, except beside narrow peaks and in dips. Those at the Fermi level are averaged over about 0.1 eV, so beside a steep edge they take in its tail.", "The rest of the states lies in shells that aren't named, such as most elements' outer s, or in no orbital, as between the atoms. Most metals' empty p shells aren't projected on, so their neighbours' counts and shares take in part of that weight.", "These states are calculated without spin–orbit coupling, which would split In 5p."], "values": {"filled_shells": {"Zn 3d": {"electrons_per_atom": 10.0, "centre_eV": -7.69, "lower_mark_eV": -8.0, "upper_mark_eV": -7.4}, "In 5s": {"electrons_per_atom": 1.4, "centre_eV": -4.84, "lower_mark_eV": -9.1, "upper_mark_eV": -1.1}, "In 5p": {"electrons_per_atom": 2.2, "centre_eV": -4.04, "lower_mark_eV": -8.6, "upper_mark_eV": -0.7}, "Ga 4s": {"electrons_per_atom": 1.5, "centre_eV": -6.2, "lower_mark_eV": -9.6, "upper_mark_eV": -1.7}, "Ga 4p": {"electrons_per_atom": 2.8, "centre_eV": -3.47, "lower_mark_eV": -7.9, "upper_mark_eV": -0.6}}, "states_at_the_fermi_level_per_eV_per_atom": 0.32, "mean_states_per_eV_per_atom_in_ranges_from_the_fermi_level": {"−1.5 to 0 eV": 0.34, "−0.3 to 0 eV": 0.35, "0 to 0.3 eV": 0.32, "0 to 1.5 eV": 0.33}, "shares_at_the_fermi_level_percent": {"Ga 4p": 34, "In 5p": 23, "In 5s": 11, "Ga 4s": 6, "Zn 3d": 2, "the rest": 24}, "states_at_the_fermi_level_per_eV_per_atom_of_its_element": {"Zn 3d": 0.011, "In 5s": 0.15, "In 5p": 0.3, "Ga 4s": 0.076, "Ga 4p": 0.44}}, "structure": {"cell": {"a": 4.106, "b": 10.376, "c": 6.945}, "sites": [["Zn", "8f", 0, 0.1264, 0.0591], ["In", "4c", 0, 0.4507, 0.25], ["Ga", "4c", 0, 0.7392, 0.25]], "relaxed_in": "r²SCAN", "starting_structure": "a calculated one from the Alexandria database"}, "ground_state": {"method": "r²SCAN", "program": "our DFT code", "energy_above_hull_meV_per_atom": 92, "magnetic_order": "none"}, "notes_on_the_results": {"notes": ["Within 1.5 eV of the Fermi level the density of states, per eV and atom and averaged over about 0.1 eV, is highest (0.36) at −1.25 eV. Within 1.5 eV of the Fermi level it is lowest (0.32) at +0.15 eV."]}, "run_times": {"this_property": ["Our DFT code, r²SCAN single point with density of states (8 atoms, 405 k-points, 2,890-point k-mesh for the density of states): 23 s on 16 vCPUs (AMD EPYC)."]}}